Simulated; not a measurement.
{"formula": "BaTeS3", "space_group": "Pna2_1", "property": "relaxed structure and formation energy", "method": {"name": "r²SCAN+rVV10", "program": "dft"}, "notes": ["A learned potential took the relaxation's first steps, and DFT finished it. No distortion of lower symmetry was looked for, except any that an order of spins or orbitals brings, so the crystal may be unstable against one.", "The values with spin–orbit coupling rest on a further run, with no atom moved. All the others leave it out.", "The hull is built from a list of measured and predicted phases of these elements, in the same method. Most of those were relaxed by a learned potential and then loosely by DFT, which in a few left the potential's cell as it was.", "A label such as S1 counts that element's sites, in the structure's order.", "The formation energy is relative to bcc Ba, trigonal Te and orthorhombic S₈.", "The gap in r²SCAN+rVV10 is typically 20 to 30% too narrow, by our tests.", "With spin–orbit coupling a gap in r²SCAN+rVV10 is usually too narrow, so it needn't be nearer the real one than the gap without."], "values": {"formation_energy_eV_per_atom": -1.077, "energy_above_hull_meV_per_atom": 12, "cohesive_energy_eV_per_atom": 3.87, "band_gap_eV": 1.56, "gap_is_direct": true, "least_direct_gap_eV": 1.56, "density_g_per_cm3": 4.21, "volume_Å3_per_atom": 28.51, "magnetic_order": "none", "formation_energy_with_spin_orbit_eV_per_atom": -1.071, "band_gap_with_spin_orbit_eV": 1.44, "least_direct_gap_with_spin_orbit_eV": 1.44, "dimensions_of_bonding": 3, "is_polar": true, "nearest_neighbours_Å": {"Te–S": 2.37, "Ba–S": 3.19}, "neighbours": {"Ba": "9 S at 3.19 to 3.91 Å", "Te": "3 S (2 at 2.37 and 1 at 2.38 Å) [TeS₃ trigonal pyramid]", "S1": "1 Te at 2.37 Å and 3 Ba (1 at 3.19, 1 at 3.27 and 1 at 3.91 Å)", "S2": "1 Te at 2.37 Å and 3 Ba (1 at 3.25, 1 at 3.40 and 1 at 3.45 Å)", "S3": "1 Te at 2.38 Å and 3 Ba (1 at 3.30, 1 at 3.33 and 1 at 3.50 Å)"}, "shortest_distances_of_other_pairs_Å": {"Ba–Te": 4.0}, "lowest_mixture_of_other_formulas": [{"formula": "BaS3", "space_group": "P-42_1m", "share_of_atoms": 0.8, "formation_energy_eV_per_atom": -1.321, "structure_is_from": "the Materials Project"}, {"formula": "Te", "share_of_atoms": 0.2}], "energy_above_that_mixture_meV_per_atom": -20}, "structure": {"cell": {"a": 7.886, "b": 6.919, "c": 10.451}, "sites": [["Ba", "4a", 0.1011, 0.041, 0], ["Te", "4a", 0.0539, 0.5334, 0.2191], ["S", "4a", 0.0012, 0.4054, 0.5002], ["S", "4a", 0.181, 0.8244, 0.2909], ["S", "4a", 0.2003, 0.8348, 0.7032]], "relaxed_in": "r²SCAN+rVV10", "before_relaxation": {"source": "a calculated one from the Alexandria database", "space_group": "Pna2_1", "cell": {"a": 7.961, "b": 7.149, "c": 10.521}, "sites": [["Ba", "4a", 0.0977, 0.0355, 0], ["Te", "4a", 0.0493, 0.5333, 0.2177], ["S", "4a", 0.0103, 0.3965, 0.5004], ["S", "4a", 0.1802, 0.8139, 0.2926], ["S", "4a", 0.2083, 0.834, 0.6992]]}}, "notes_on_the_results": {"notes": ["Through its 9 S, Ba shares faces with 2 Ba, edges with 2 Ba and 3 Te, and corners with 8 Ba and 3 Te. Through its 3 S, Te shares edges with 3 Ba, and corners with 3 Ba.", "The crystal lies 12 meV per atom above another structure of this formula, one from the Materials Project in space group Pnma. That structure has a formation energy of −1.089 eV per atom and 28.2 Å³ per atom, and is listed with 20 atoms in its primitive cell. On its own mesh of k-points, that structure's gap is 2.1 eV in r²SCAN+rVV10. The Materials Project or the COD lists a sample in that space group.", "No moments survive from a start with parallel spins.", "The band gap is direct, at Γ."], "on_the_method": {"known_error": "On compounds with a large volume per atom in our tests, it missed measured formation enthalpies by 0.06 eV per atom and volumes by 1.7% on average. Its competing phases and elements may have used any of our builds. Put on one zero, their energies agreed within 0.13 meV per atom in nine of ten, but about one magnetic run in fifty ended in another state."}}, "run_times": {"relaxation_and_ground_state": ["The learned potential PET-MAD, first guess at the structure, which DFT may not use (20 atoms): 11 s on 4 vCPUs (Intel Xeon).", "r²SCAN+rVV10 single point, 2 runs (20 atoms): 10 s (72 k-points) and 12 s (24 k-points, spin-polarised) on 16 vCPUs (AMD EPYC).", "r²SCAN+rVV10 single point (20 atoms, 18 k-points): 19 s on 4 vCPUs (AMD EPYC).", "r²SCAN+rVV10 relaxation (20 atoms, 24 k-points, 7 steps): 15 s on 16 vCPUs (AMD EPYC).", "r²SCAN+rVV10 single point with band energies (20 atoms, 24 k-points, bands at 42 k-points): 18 s on 16 vCPUs (AMD EPYC).", "r²SCAN+rVV10 single point with band energies (20 atoms, 24 k-points, bands at 4 k-points): 24 s on 4 vCPUs (AMD EPYC).", "r²SCAN+rVV10+SOC single point with band energies, 2 runs (20 atoms, 18 k-points): 27 s (bands at 10 k-points) and 29 s (with a search for the band edges over many further k-points) on 16 vCPUs (AMD EPYC).", "Together these used 33 vCPU-minutes."]}}